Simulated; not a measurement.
{"formula": "Ni2Ga3", "space_group": "P-3m1", "property": "surface energy and work function", "of": {"face": "(1 0 -1 0)", "terminations": ["Ga, with NiGa at 1.16 Å beneath it as cut", "NiGa, with NiGa at 1.16 Å beneath it as cut"]}, "method": {"name": "r²SCAN on a slab", "program": "dft", "known_error": "In our r²SCAN tests, work functions were 0.2 eV too low on average and up to 0.7 (37 faces of 16 crystals), and five elements' mean surface energies within 21% of measurement; compounds' are untested."}, "notes": ["The slab has no spin, so any moment that Ni would take up at the face is left out.", "The surface stress is rough: in our test on one face of a metal, it went from 0.8 to 1.9 N/m with the mesh and the thickness.", "The cut breaks 25.6 Ni–Ga (2.42 to 2.55 Å), 20.5 Ga–Ga (2.69 to 2.90 Å) and 5.1 Ni–Ni (2.70 Å) bonds per nm², for the two new faces together.", "The slab's two sides differ, so its energy and stress are their means, and any pair of numbers is in the order of the terminations.", "The slab is bare and stoichiometric. A learned potential (PET-OMat) chose its cut and starting positions, from which r²SCAN relaxed it, with its middle held. A reconstruction may have been missed, and no other thickness was tried."], "values": {"mean_surface_energy_J_per_m2": 1.53, "work_function_eV": [4.31, 4.45], "mean_tensile_surface_stress_averaged_over_directions_N_per_m": 1.2, "outer_atoms_move_out_from_slab_middle_A": [{"Ga": 0.01}, {"Ni": -0.17, "Ga": -0.12}]}, "structure": {"cell": {"a": 4.023, "c": 4.846}, "sites": [["Ni", "2d", "1/3", "2/3", 0.142], ["Ga", "1a", 0, 0, 0], ["Ga", "2d", "1/3", "2/3", 0.6406]], "relaxed_in": "r²SCAN", "starting_structure": "a measured one from the Crystallography Open Database", "slab": {"atoms": 20, "thickness_A": 13.9, "surface_cell": {"a": 4.02, "b": 4.85, "gamma": 90.0}}}, "ground_state": {"method": "r²SCAN", "program": "dft", "energy_above_hull_meV_per_atom": 0, "magnetic_order": "none"}, "notes_on_the_results": {"notes": ["Another cut of this face gives 1.55 J/m²."]}, "run_times": {"this_property": ["The learned potential PET-OMat, first guess at the structure, which DFT may not use (5 atoms): 8 s on 4 vCPUs (AMD EPYC).", "The learned potential PET-OMat, screening and relaxations of candidate slabs, 3 runs (at most 112 atoms): from 31 s (1 face) to 3.7 min (12 faces) on 16 vCPUs (AMD EPYC), summing to 5.2 min.", "r²SCAN relaxation in a fixed cell, 4 runs (cell with vacuum): from 9 s (15 atoms, 81 k-points, 5 steps) to 79 s (40 atoms, 40 k-points, 6 steps) on 16 vCPUs (AMD EPYC), summing to 2.7 min.", "r²SCAN single point, 4 runs: from 35 s (10 atoms, 1,596 k-points) to 59 s (40 atoms, 84 k-points, cell with vacuum) on 16 vCPUs (AMD EPYC), summing to 3.5 min.", "r²SCAN single point, 4 runs: from 17 s (5 atoms, 14×14×14 k-mesh) to 1.8 min (5 atoms, 4,508 k-points) on 4 vCPUs (AMD EPYC), summing to 3.5 min.", "Together these used 3.3 vCPU-hours.", "These runs were for 4 cuts of its faces together."]}}